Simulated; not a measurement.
{"formula": "C6H2O2N2Cl2", "space_group": "P-1", "property": "band gap under pressure", "method": {"name": "r²SCAN+rVV10, from cells of slightly less and more volume with the shape and atoms relaxed, at 0 K", "program": "dft", "known_error": "In our tests of r²SCAN on nine mostly stiff crystals without moments, the gap's dE/d ln V was on average 1.0 eV from the measured one and its dE/dP 7 meV per GPa, though a soft crystal's error per GPa can be many times that."}, "notes": ["Its molecules, chains or layers are only weakly bound to one another, so the modulus, and any slope per GPa, is rough."], "caution": "Some of these results are doubtful; see the notes after them.", "values": {"gap_slope_with_pressure_meV_per_GPa": -58.8, "gap_slope_with_log_volume_eV": 0.74, "least_direct_gap_slope_with_log_volume_eV": 0.83, "hydrostatic_bulk_modulus_GPa": 12.6}, "structure": {"cell": {"a": 7.157, "b": 7.551, "c": 8.102, "alpha": 91.95, "beta": 110.02, "gamma": 115.98}, "sites": [["C", "2i", 0.0273, 0.2639, 0.3944], ["C", "2i", 0.0364, 0.2873, 0.0921], ["C", "2i", 0.1273, 0.3677, 0.2801], ["C", "2i", 0.1619, 0.9202, 0.6838], ["C", "2i", 0.1637, 0.9014, 0.9843], ["C", "2i", 0.2562, 0.0016, 0.8718], ["H", "2i", 0.2449, 1.0059, 0.602], ["H", "2i", 0.4068, 0.1473, 0.9265], ["O", "2i", 0.3313, 0.5699, 0.1434], ["O", "2i", 0.4527, 0.6774, 0.4491], ["N", "2i", 0.1594, 0.4081, 0.0126], ["N", "2i", 0.3115, 0.5456, 0.3165], ["Cl", "2i", 0.1357, 0.3653, 0.6197], ["Cl", "2i", 0.2828, 0.9959, 0.2121]], "relaxed_in": "r²SCAN+rVV10", "starting_structure": "a measured one from the Crystallography Open Database"}, "ground_state": {"method": "r²SCAN+rVV10", "program": "dft", "energy_above_hull_meV_per_atom": 544, "band_gap_eV": 1.85, "magnetic_order": "none"}, "notes_on_the_results": {"notes": ["With 2% less and more volume (steps of 0.02 in ln V), and the shape and atoms relaxed, the pressure changes by +0.27 and −0.23 GPa, which is a bulk modulus of 12.6 GPa. Each 1% of volume changes a by 0.58%, b by 0.37% and c by 0.27%, and the angles too.", "The r²SCAN+rVV10 gap changes by −15 meV when squeezed and by +15 meV when stretched, so dE/d ln V is 0.74 eV and dE/dP is −58.8 meV per GPa.", "The least direct gap changes by −17 meV when squeezed and by +16 meV when stretched, so its dE/d ln V is 0.83 eV and its dE/dP is −65.7 meV per GPa.", "A slope of under 1 eV in the volume is within the method's error, so even its sign is unsure.", "The remaining notes are on the crystal's structure and ground state.", "In our tests on crystals of molecules, so narrow a gap in r²SCAN+rVV10 was typically 25 to 40% narrower than HSE06's, which may itself be too narrow."]}, "run_times": {"this_property": ["r²SCAN+rVV10 relaxation in a fixed cell, 11 runs (28 atoms, 120 k-points): from 21 s (1 step) to 76 s (8 steps) on 16 vCPUs, summing to 9.2 min.", "r²SCAN+rVV10 single point with band energies, 3 runs (28 atoms, 36 k-points): from 12 s (bands at 83 k-points) to 13 s (bands at 77 k-points) on 16 vCPUs (Intel Xeon), summing to 38 s.", "Together these used 2.6 vCPU-hours."]}}